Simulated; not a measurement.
{"formula": "CsRbTl2Br8", "space_group": "I-4", "property": "band gap under pressure", "method": {"name": "r²SCAN+rVV10, from cells of slightly less and more volume with the shape and atoms relaxed, at 0 K", "program": "dft", "known_error": "In our tests of r²SCAN on nine mostly stiff crystals without moments, the gap's dE/d ln V was on average 1.0 eV from the measured one and its dE/dP 7 meV per GPa, though a soft crystal's error per GPa can be many times that."}, "notes": ["The slopes leave out spin–orbit coupling, which can change them.", "The remaining notes are on the crystal's structure and ground state.", "The gap of a halide in r²SCAN+rVV10 is typically 25 to 35% too narrow, by our tests."], "caution": "Some of these results are doubtful; see the notes after them.", "structure": {"cell": {"a": 7.505, "c": 16.56}, "sites": [["Cs", "2a", 0, 0, 0], ["Rb", "2c", 0, 0.5, 0.25], ["Tl", "2b", 0, 0, 0.5], ["Tl", "2d", 0, 0.5, 0.75], ["Br", "8g", 0.1566, 0.238, 0.4107], ["Br", "8g", 0.1687, 0.7368, 0.8352]], "relaxed_in": "r²SCAN+rVV10", "starting_structure": "a calculated one from the Alexandria database"}, "values": {"gap_slope_with_pressure_meV_per_GPa": -21.0, "gap_slope_with_log_volume_eV": 0.27, "least_direct_gap_slope_with_log_volume_eV": 0.27, "hydrostatic_bulk_modulus_GPa": 12.7}, "ground_state": {"method": "r²SCAN+rVV10", "program": "dft", "energy_above_hull_meV_per_atom": 23, "band_gap_eV": 2.22, "band_gap_with_spin_orbit_eV": 2.13, "magnetic_order": "none"}, "notes_on_the_results": {"notes": ["With 2% less and more volume (steps of 0.02 in ln V), and the shape and atoms relaxed, the pressure changes by +0.27 and −0.24 GPa, which is a bulk modulus of 12.7 GPa. Each 1% of volume changes a by 0.27% and c by 0.47%.", "The r²SCAN+rVV10 gap changes by −5 meV when squeezed and by +5 meV when stretched, so dE/d ln V is 0.27 eV and dE/dP is −21.0 meV per GPa.", "The gap stays direct, so the least direct gap has nearly the same slope.", "A slope of under 1 eV in the volume is within the method's error, so even its sign is unsure."]}, "run_times": {"this_property": ["r²SCAN+rVV10 relaxation in a fixed cell, 5 runs (12 atoms, 75 k-points): from 5 s (1 step) to 19 s (3 steps) on 16 vCPUs, summing to 47 s.", "r²SCAN+rVV10 single point with band energies, 3 runs (12 atoms, 3×3×3 k-mesh): from 7 s (bands at 14 k-points) to 9 s (bands at 20 k-points) on 4 vCPUs (AMD EPYC), summing to 23 s.", "Together these used 14 vCPU-minutes."]}}